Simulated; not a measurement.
{"formula": "Tl2(OH)Cl", "space_group": "P2_1/m", "property": "spin–orbit splittings at the band edges", "method": {"name": "r²SCAN with spin–orbit coupling", "program": "dft", "known_error": "In our tests on 11 semiconductors with no atom heavier than tellurium, r²SCAN's split-off energies were typically 5% under the measured ones (in Carrier and Wei, arXiv:cond-mat/0403409), while its gaps are usually too narrow, and its spin splittings have had only one test against measurement (Sakano et al., arXiv:1205.3005)."}, "notes": ["The bands, and so the gap, were made self-consistent with spin–orbit coupling, with no atom moved.", "The crystal has an inversion, which with time reversal keeps every level twofold, so no band's spins are split.", "Coordinates of k are in the reciprocal axes of the conventional cell.", "The remaining notes are on the crystal's structure and ground state.", "The gap in r²SCAN+rVV10 is typically 20 to 30% too narrow, by our tests.", "With spin–orbit coupling a gap in r²SCAN+rVV10 is usually too narrow, so it needn't be nearer the real one than the gap without."], "structure": {"cell": {"a": 6.538, "b": 3.98, "c": 8.476, "beta": 110.37}, "sites": [["Tl", "2e", 0.2125, 0.25, 0.3602], ["Tl", "2e", 0.7156, 0.25, 0.966], ["O", "2e", 0.0612, 0.25, 0.8721], ["H", "2e", 0.1255, 0.25, 0.7846], ["Cl", "2e", 0.7452, 0.25, 0.3585]], "relaxed_in": "r²SCAN+rVV10", "starting_structure": "a calculated one, made by putting other elements into a structure from the Materials Project or the Crystallography Open Database and relaxing it with the learned potential PET-OMat"}, "values": {"r²SCAN_gap_without_the_coupling_eV": 2.35, "r²SCAN_gap_with_the_coupling_eV": 2.19, "valence_top_at": "near k = (0.47, 0, −0.21)", "conduction_bottom_at": "near k = (0.5, 0.45, −0.5)", "valence_spin_splitting_meV": 0, "valence_spin_splitting_coefficient_α_eV_Å": 0, "conduction_spin_splitting_meV": 0, "conduction_spin_splitting_coefficient_α_eV_Å": 0}, "ground_state": {"method": "r²SCAN+rVV10", "program": "dft", "energy_above_hull_meV_per_atom": 16, "magnetic_order": "none"}, "notes_on_the_results": {"notes": ["Without the coupling, neither edge is a threefold level that lies clear of the other bands, so no split-off energy is given."]}, "run_times": {"this_property": ["r²SCAN single point, 2 runs (10 atoms): 9 s (50 k-points) and 21 s (192 k-points) on 4 vCPUs (Intel Xeon).", "r²SCAN single point with band energies (10 atoms, 50 k-points, bands at 99 k-points): 11 s on 16 vCPUs (Intel Xeon).", "r²SCAN single point with band energies, 2 runs (10 atoms, 50 k-points): 7 s (bands at 19 k-points) and 13 s (bands at 51 k-points) on 4 vCPUs (Intel Xeon).", "r²SCAN+SOC single point with band energies (10 atoms, 50 k-points, with a search for the band edges over many further k-points): 12 s on 16 vCPUs (Intel Xeon).", "Together these used 9.5 vCPU-minutes."]}}